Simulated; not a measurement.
{"formula": "LiMgIrO4", "space_group": "Imma", "property": "orbital make-up of the electronic states", "method": {"name": "r²SCAN, with Löwdin's projections of the states", "program": "our DFT code", "known_error": "In our tests on 61 crystals, our DFT code and VASP agreed within 0.05 eV on a centre and 1 point on a share nine times in ten, but another choice of orbitals often changes a share by 10 to 60% of itself, and typically moves a centre by 0.1 eV, or by 0.3 for an early metal's d and 0.7 for a metal's p."}, "notes": ["Our DFT code projects the states on free atoms' orbitals, made orthogonal by Löwdin's method, and our own script averages over energy, so counts and shares are approximate.", "A shell's centre is the mean energy of the middle 80% of its filled states, over all its element's atoms, and its marks are the means around their 10% and 90% points. Its count includes its share of the bonds, so a formally empty shell has one too.", "What a shell has below the lowest energy that is counted, as in the 2s bands of N, O and F, is left out, so its count can be short.", "Energies are from the valence-band top, and states are counted down to −12 eV. A shell may have gaps between its marks, so its centre is a mean and needn't be a level. Weight in a distant band can pull a mark far out, and the centre too.", "The shares of the highest filled and the lowest empty state are means over any states that are degenerate with them. Those within 0.3 eV can differ, since a flatter band nearby can outweigh that state.", "The rest of the states lies in shells that aren't named, such as most elements' outer s, or in no orbital, as between the atoms. Most metals' empty p shells aren't projected on, so their neighbours' counts and shares take in part of that weight.", "These states are calculated without spin–orbit coupling, which would split Ir 5d.", "The remaining notes are on the crystal's structure and ground state.", "With spin–orbit coupling a gap in r²SCAN is usually too narrow, so it needn't be nearer the real one than the gap without.", "The magnetic orders were compared without spin–orbit coupling, which is strong on Ir, and can change which is lowest.", "r²SCAN can choose the wrong magnetic order, or give one to a crystal that really has none."], "caution": "The crystal's structure or ground state is in some doubt; see the notes after the results.", "values": {"filled_shells": {"Ir 5d": {"electrons_per_atom": 6.4, "centre_eV": -4.07, "lower_mark_eV": -6.8, "upper_mark_eV": -0.4}, "O 2p": {"electrons_per_atom": 5.1, "centre_eV": -3.53, "lower_mark_eV": -6.3, "upper_mark_eV": -1.3}}, "shares_within_0.3_eV_of_the_valence_band_top_percent": {"Ir 5d": 54, "O 2p": 43, "the rest": 3}, "shares_within_0.3_eV_of_the_conduction_band_bottom_percent": {"Ir 5d": 55, "O 2p": 42, "the rest": 3}, "shares_of_the_highest_filled_state_percent": {"Ir 5d": 56, "O 2p": 42, "the rest": 2}, "shares_of_the_lowest_empty_state_percent": {"Ir 5d": 53, "O 2p": 45, "the rest": 2}}, "structure": {"cell": {"a": 5.998, "b": 6.164, "c": 8.308}, "sites": [["Li", "4e", 0, 0.25, 0.6379], ["Mg", "4c", 0.25, 0.25, 0.25], ["Ir", "4a", 0, 0, 0], ["O", "8h", 0, 0.0207, 0.2288], ["O", "8i", 0.217, 0.25, 1.0004]], "relaxed_in": "r²SCAN", "starting_structure": "a calculated one, made by putting other elements into a structure from the Materials Project or the Crystallography Open Database and relaxing it with the learned potential PET-OMat"}, "ground_state": {"method": "r²SCAN", "program": "our DFT code", "energy_above_hull_meV_per_atom": 22, "magnetic_order": "antiferromagnetic"}, "notes_on_the_results": {"notes": ["The remaining notes are on the crystal's structure and ground state.", "Without a U, the gap in r²SCAN of a compound with moments on an open d shell can be several times too narrow.", "By the formula's charges, its Ir has four 5d electrons, and in an octahedron spin–orbit coupling usually leaves such an ion with no moment (J = 0). So the real crystal may well have no moments on Ir, and no order of them. In our tests K₂OsBr₆ and Ba₂YIrO₆ kept their moments even with the coupling, though both are really non-magnetic (Warzanowski et al., doi:10.1103/PhysRevB.108.125120, 2023; and Hammerath et al., arXiv:1707.06027, 2017)."]}, "run_times": {"this_property": ["Our DFT code, r²SCAN single point with density of states (28 atoms, 100 k-points, 630-point k-mesh for the density of states, spin-polarised): 49 s on 16 vCPUs (AMD EPYC)."]}}